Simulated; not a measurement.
{"formula": "CuGaTeS", "space_group": "Cc", "property": "elastic stiffness", "method": {"name": "r²SCAN, from the stresses under strains of about 1% with the atoms relaxed, at 0 K", "program": "dft", "known_error": "In our tests of r²SCAN on semiconductors and insulators without moments, the bulk modulus was typically 6% from the measured one (167 crystals), and the shear modulus 4%, mostly too high (57)."}, "notes": ["The constants are the independent ones, in Voigt's notation, with x along a and y in the plane of a and b.", "The first three moduli are a polycrystal's, as Hill's means of Reuss's and Voigt's bounds, and they give the sound speeds and the Debye temperature. The hydrostatic bulk modulus is a single crystal's, in the limit of zero pressure. The minimum conductivity is Cahill's estimate of what vibrations alone would carry in the same solid fully disordered, at high temperature, and isn't the crystal's.", "An elastically stable crystal can still have unstable vibrations.", "The values leave out spin–orbit coupling.", "The remaining notes are on the crystal's structure and ground state.", "r²SCAN puts Cu's and Ag's filled d levels too high, so such a compound's gap is typically 0.6 to 1.1 eV too narrow, and can close."], "structure": {"cell": {"a": 8.021, "b": 8.025, "c": 6.854, "beta": 124.91}, "sites": [["Cu", "4a", 0, 0.1517, 0], ["Ga", "4a", 0.0433, 0.3916, 0.4996], ["Te", "4a", 0.1456, 0.1189, 0.7502], ["S", "4a", 0.1524, 0.3752, 0.2495]], "relaxed_in": "r²SCAN", "starting_structure": "a calculated one from the Open Quantum Materials Database"}, "values": {"bulk_modulus_GPa": 67.3, "shear_modulus_GPa": 33.1, "young_modulus_GPa": 85.3, "poisson_ratio": 0.29, "elastically_stable": true, "elastic_constants_GPa": {"C11": 116, "C12": 31.0, "C13": 54.5, "C22": 115, "C23": 54.3, "C33": 95.7, "C44": 46.2, "C55": 46.4, "C66": 22.0, "C15": -1.7, "C25": 1.8, "C35": -0.4, "C46": -0.6}, "density_g_per_cm3": 5.38, "hydrostatic_bulk_modulus_GPa": 67.3, "bulk_modulus_bounds_GPa": [67.3, 67.3], "shear_modulus_bounds_GPa": [30.8, 35.4], "universal_anisotropy_index": 0.74, "bulk_over_shear_modulus": 2.04, "young_moduli_along_x_y_z_GPa": [84.6, 84.1, 55.3], "linear_compressibilities_along_x_y_z_per_TPa": [5.08, 5.13, 4.64], "longitudinal_sound_speed_km_per_s": 4.55, "transverse_sound_speed_km_per_s": 2.48, "mean_sound_speed_km_per_s": 2.77, "debye_temperature_K": 291, "minimum_lattice_thermal_conductivity_W_per_m_K": 0.66}, "ground_state": {"method": "r²SCAN", "program": "dft", "energy_above_hull_meV_per_atom": 40, "magnetic_order": "none"}, "run_times": {"this_property": ["r²SCAN relaxation in a fixed cell for the elastic constants, 9 runs (8 atoms, 288 k-points): from 12 s (1 step) to 54 s (4 steps) on 16 vCPUs, summing to 4.4 min."]}}